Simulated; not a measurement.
{"formula": "BiMnO3", "space_group": "C2/c", "property": "the optical frequencies, with the atoms that move in each", "method": {"name": "lattice dynamics at Γ, starting from the crystal as relaxed in r²SCAN+D3", "program": "our DFT code", "run_in": "r²SCAN+D3", "as_run": ["Our DFT code calculated the vibrations at Γ from displacements in r²SCAN+D3, for the relaxed crystal, in its magnetic order."], "in_general": "The harmonic frequencies at the zone centre of the primitive cell are calculated in the ground state's own method and magnetic order, for a metal or an insulator. They leave out the longitudinal shift, anharmonicity and the rest of the zone, so they can't show that a crystal is stable. Against 15 or more crystals' measurements, r²SCAN's and HSE06's highest frequency was typically 2 or 3% off, more if soft. Our DFT code gives the force constants, or VASP the forces on displaced atoms, from which our own scripts take them. The scripts impose the crystal's symmetry and the acoustic sum rule, and find the modes.", "caveats": ["The ground state's runs didn't search the filling of the open d or f shell, so a state of lower energy, perhaps with a gap, may have been missed."]}, "notes": ["Our DFT code calculated the vibrations at Γ from displacements in r²SCAN+D3, for the relaxed crystal, in its magnetic order."], "structure": {"cell": {"a": 9.548, "b": 5.502, "c": 9.645, "beta": 108.07}, "sites": [["Bi", "8f", 0.1333, 0.2132, 0.6266], ["Mn", "4c", 0.25, 0.25, 0], ["Mn", "4e", 0, 0.2418, 0.25], ["O", "8f", 0.0904, 0.1917, 0.083], ["O", "8f", 0.1589, 0.4648, 0.3813], ["O", "8f", 0.1499, 0.038, 0.8418]], "relaxed_in": "r²SCAN+D3", "starting_structure": "a calculated one from the Materials Project"}, "values": {"lowest_optical_vibration_at_Γ_in_cm⁻¹": 57, "highest_vibration_at_Γ_without_the_longitudinal_shift_in_cm⁻¹": 557}, "notes_on_the_results": {"notes": ["Optical vibrations at Γ in cm⁻¹, each with the element that has the largest share of its kinetic energy: 57 (84% Bi), 64 (89% Bi), 66 (78% Bi), 69 (82% Bi), 85 (53% Bi), 88 (51% O), 91 (56% Bi), 94 (88% Bi), 98 (94% Bi), 100 (95% Bi), 105 (96% Bi), 137 (83% O), 142 (39% Bi), 175 (57% O), 185 (57% Mn), 208 (88% O), 218 (45% O), 220 (56% Mn), 231 (63% Mn), 246 (72% Mn), 255 (68% O), 260 (73% O), 264 (71% O), 268 (50% O), 271 (73% O), 279 (49% O), 291 (65% Mn), 299 (95% O), 300 (60% O), 315 (95% O), 315 (80% O), 334 (90% O), 342 (97% O), 351 (50% Mn), 353 (97% O), 360 (62% O), 360 (95% O), 375 (51% Mn), 377 (54% O), 384 (84% O), 387 (52% Mn), 393 (99% O), 407 (95% O), 420 (96% O), 432 (79% O), 440 (79% O), 446 (99% O), 452 (98% O), 463 (83% O), 473 (94% O), 498 (100% O), 507 (99% O), 520 (96% O), 534 (93% O), 536 (93% O), 536 (96% O), 557 (84% O).", "Each element's frequency in cm⁻¹, if one of its atoms moved in every primitive cell, all in step, with the other atoms held, as a root mean square over sites and directions: Bi 113, Mn 294 and O 377. The root mean square of all the frequencies at Γ, with the three acoustic ones as zero, is 324 cm⁻¹."]}, "run_times": {"this_calculation": ["Our DFT code, r²SCAN+D3 finite-difference Γ-point phonons with their ground state (20 atoms, 405 k-points, spin-polarised): 35 min on 16 vCPUs (AMD EPYC)."]}}